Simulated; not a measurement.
{"formula": "SrLaZn2", "space_group": "P4/mmm", "property": "electric field gradients and quadrupole couplings", "method": {"name": "r²SCAN", "program": "dft", "known_error": "In our tests on 74 crystals, none a known magnet or with a U, 83 quadrupole couplings lay typically 10% from the measured ones, but small ones can be far off, and in four salts with nearly degenerate d orbitals Fe's Mössbauer splittings were mostly 1.6 to 3 times too large."}, "notes": ["The gradients are for atoms at rest. Vzz is the tensor's principal value of largest size. A coupling is the size of eQVzz/h, for the isotope's tabulated quadrupole moment Q (Stone, IAEA, INDC(NDS)-0833, 2021).", "The gradients are those of the magnetic state, whose order, uneven filling of the orbitals or slight distortion can give a site a gradient or an asymmetry that the structure's symmetry forbids. Where it makes a site's atoms differ, the largest is given. An NQR line leaves out the hyperfine field of that order, which would split it."], "caution": "Some of these results are doubtful; see the notes after them.", "values": {"sites": {"Sr": {"Vzz_1e21_V_per_m2": -1.2, "asymmetry": 0.0, "isotope": "87Sr", "quadrupole_coupling_size_MHz": 8.87, "highest_NQR_line_MHz": 1.48}, "La": {"Vzz_1e21_V_per_m2": 5.09, "asymmetry": 0.0, "Vzz_axis": "along c", "isotope": "139La", "quadrupole_coupling_size_MHz": 25.4, "highest_NQR_line_MHz": 5.43}, "Zn": {"Vzz_1e21_V_per_m2": -0.02}}}, "structure": {"cell": {"a": 3.836, "c": 7.584}, "sites": [["Sr", "1a", 0, 0, 0], ["La", "1b", 0, 0, 0.5], ["Zn", "2h", 0.5, 0.5, 0.2738]], "relaxed_in": "r²SCAN", "starting_structure": "a calculated one from the Alexandria database"}, "ground_state": {"method": "r²SCAN", "program": "dft", "energy_above_hull_meV_per_atom": 45, "magnetic_order": "ferromagnetic", "kind_of_order_is_decided_in_this_method": false}, "notes_on_the_results": {"notes": ["At Sr and Zn, a coarser mesh of k-points may change the gradient by up to a quarter, or by 0.04 × 10²¹ V/m² where it is small.", "At Zn the asymmetry comes out as 0.00, and 67Zn's coupling and highest NQR line as 0.047 and 0.014 MHz. Only Vzz is given as a value, and it shows only that the gradient is near zero, since in a metal so small a one may be mostly the k-mesh's noise.", "The remaining notes are on the crystal's structure and ground state.", "The magnetic order is undecided, since a rougher run with opposed spins, which are slight within the atomic spheres, ended near or below parallel spins and wasn't followed up. DFT often gives a metal weak moments that the real one lacks, so this one's may not be real."]}, "run_times": {"this_property": ["r²SCAN single point with electric field gradients, 2 runs (4 atoms, spin-polarised): 36 s (3,584 k-points) and 63 s (8,820 k-points) on 16 vCPUs (AMD EPYC)."]}}